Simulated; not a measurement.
{"formula": "Y3Co7Cu2", "space_group": "R-3m", "property": "magnetic ground state among collinear orders", "method": {"name": "r²SCAN", "program": "dft", "known_error": "On metals of V to Ni other than oxides and halides in our tests, it told rightly whether a magnet has a net moment or is an antiferromagnet in 82 of 96, made strong magnets' net moments 14% too large on average, and gave moments to 13 of 22 that have no magnetic order. Its competing phases and elements may have used any of our builds. Put on one zero, their energies agreed within 0.13 meV per atom in nine of ten, but about one magnetic run in fifty ended in another state."}, "notes": ["The moments are spins alone, and a site's is that within a sphere whose radius is about 0.4 of its atom's shortest bond.", "A label such as Y1 counts that element's sites, in the structure's order.", "Moments that are too large can reverse the polarisation's sign, as they do in iron.", "r²SCAN puts the magnetic metals Cr, Fe and Co too low in energy beside many of their compounds, so one that has been made can seem unstable, most of all where that element is among its competing phases.", "In our tests r²SCAN made most magnetic metals' net moments too large, a few by over half. A weak moment can be several times too large, and even a large one may not be real."], "caution": "Some of these results are doubtful; see the notes after them.", "structure": {"cell": {"a": 4.901, "c": 25.665}, "sites": [["Y", "3a", 0, 0, 0], ["Y", "6c", 0, 0, 0.1382], ["Co", "3b", 0, 0, 0.5], ["Co", "18h", 0.1682, 0.8318, 0.2528], ["Cu", "6c", 0, 0, 0.3324]], "relaxed_in": "r²SCAN", "starting_structure": "a calculated one from the Alexandria database"}, "values": {"magnetic_order": "ferromagnetic", "kind_of_order_is_decided_in_this_method": true, "net_moment_μB_per_formula_unit": 8.77, "magnetisation_T": 0.57, "site_moments_μB": {"Y1": -0.18, "Y2": -0.28, "Co1": 1.56, "Co2": 1.66}, "spin_polarisation_at_fermi_level_percent": -19, "list_of_orders": [{"order": "parallel spins", "energy_meV_per_magnetic_atom": 0}, {"order": "spins opposed in none of the Co2–Co2 pairs at 2.43 Å, none of the Co1–Co2 pairs at 2.62 Å and all of the Co2–Co2 pairs at 4.14 Å", "energy_meV_per_magnetic_atom": 13.6}, {"order": "spins opposed in none of the Co2–Co2 pairs at 2.43 Å, half of the Co1–Co2 pairs at 2.62 Å and all of the Co2–Co2 pairs at 4.14 Å", "energy_meV_per_magnetic_atom": 46}]}, "ground_state": {"method": "r²SCAN", "program": "dft", "energy_above_hull_meV_per_atom": 38}, "notes_on_the_results": {"notes": ["By their coarse meshes of k-points, the list's energies can be several meV off.", "The polarisation is averaged over about 0.1 eV, and is negative since it favours the minority spin.", "The opposed moments on Y are too small to count in the order's name, and over 0.5 μB they would make it ferrimagnetic.", "This is the lowest state found from 13 collinear starts. The list's distances and energies, per Co, are from rougher runs with fewer k-points, on the structure relaxed from parallel spins. With the two compared states relaxed and with the full k-points, the best other state lies 11.9 meV per Co higher. The list leaves out further states, from +52 up."]}}